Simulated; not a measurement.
{"formula": "Tl3Np2O7", "space_group": "P-1", "property": "relaxed structure and formation energy", "method": {"name": "r²SCAN", "program": "dft", "known_error": "On compounds of Pa to Cm in our tests, with or without rVV10, it missed over 50 measured formation enthalpies by 0.07 to 0.08 eV per atom and 147 volumes by 2.2% on average."}, "notes": ["A learned potential took the relaxation's first steps, and DFT finished it. No distortion of lower symmetry was looked for, except any that an order of spins or orbitals brings, so the crystal may be unstable against one.", "In our tests the cohesive energies of Th to Cm missed by up to 1 eV per atom.", "Without spin–orbit coupling, which lowers free atoms of Tl, Pb, Bi and Po, the cohesive energy is too high.", "A label such as Tl1 counts that element's sites, in the structure's order.", "The formation energy is relative to hcp Tl, α-Np and O₂ molecules.", "A partly filled 5f shell has several states in r²SCAN, and a calculation can end in one that is up to 0.1 eV per atom above the lowest, with another gap and another ranking of the magnetic orders. An order of the 5f electrons can distort a crystal far more here than it really does: in our tests it strained a cubic one by 3.5%.", "The moments on neptunium are the spins alone, without the orbital moment, which opposes the spin and is usually as large or larger. The real moments on neptunium, and their order, may be quite different, or they may vanish.", "Neptunium has no stable isotope, so this crystal is radioactive.", "r²SCAN can choose the wrong magnetic order, or give one to a crystal that really has none."], "caution": "Some of these results are doubtful; see the notes after them.", "structure": {"cell": {"a": 6.095, "b": 6.132, "c": 11.465, "alpha": 86.02, "beta": 78.22, "gamma": 89.74}, "sites": [["Tl", "2i", 0.0587, 0.2249, 0.3882], ["Tl", "2i", 0.2482, 0.2486, 0.9998], ["Tl", "2i", 0.4308, 0.2537, 0.5934], ["Np", "2i", 0.1801, 0.7245, 0.1909], ["Np", "2i", 0.3222, 0.7771, 0.8054], ["O", "2i", 0.0774, 0.5472, 0.8059], ["O", "2i", 0.0797, 0.01, 0.821], ["O", "2i", 0.1175, 0.7116, 0.3594], ["O", "2i", 0.249, 0.7375, 0.014], ["O", "2i", 0.3643, 0.832, 0.6255], ["O", "2i", 0.4413, 0.4576, 0.1988], ["O", "2i", 0.4436, 0.9879, 0.1888]], "relaxed_in": "r²SCAN", "before_relaxation": {"source": "a calculated one from the Alexandria database", "space_group": "I4/mmm", "cell": {"a": 4.327, "c": 22.901}, "sites": [["Tl", "2a", 0, 0, 0], ["Tl", "4e", 0, 0, 0.1909], ["Np", "4e", 0, 0, 0.406], ["O", "2b", 0, 0, 0.5], ["O", "4e", 0, 0, 0.3209], ["O", "8g", 0, 0.5, 0.0939]]}}, "values": {"formation_energy_eV_per_atom": -2.291, "cohesive_energy_eV_per_atom": 5.2, "band_gap_eV": 1.08, "gap_is_direct": false, "least_direct_gap_eV": 1.17, "density_g_per_cm3": 9.52, "volume_Å3_per_atom": 17.43, "magnetic_order": "antiferromagnetic", "kind_of_order_is_decided_in_this_method": true, "net_moment_μB_per_formula_unit": 0.0, "dimensions_of_bonding": 3, "is_polar": false, "nearest_neighbours_Å": {"Np–O": 1.89, "Tl–O": 2.61}, "neighbours": {"Tl1": "7 O at 2.64 to 3.20 Å [1 more O at 3.33 Å]", "Tl2": "12 O at 2.94 to 3.13 Å [TlO₁₂ cuboctahedron]", "Tl3": "4 O at 2.61 to 3.05 Å [TlO₄, all to one side, with angles of 59 to 121°; 3 more O at 3.28 to 3.29 Å]", "Np1": "6 O (2 at 1.89 to 1.98 and 4 at 2.28 to 2.29 Å, the nearest two 179° apart) [NpO₆ octahedron, uneven bonds]", "Np2": "6 O (5 at 2.03 to 2.06 and 1 at 2.34 Å) [NpO₆ octahedron, uneven bonds, angles 87 to 96°]", "O1, O2 and O7": "2 Np at 2.04 to 2.29 Å (172 to 178° apart) and 3 Tl at 2.81 to 3.14 Å", "O3": "1 Np at 1.89 Å and 3 Tl (1 at 2.92, 1 at 2.93 and 1 at 3.00 Å)", "O4": "2 Np at 1.98 and 2.34 Å (176° apart) and 4 Tl at 3.01 to 3.13 Å", "O5": "1 Np at 2.03 Å and 3 Tl (1 at 2.61, 1 at 2.64 and 1 at 2.65 Å)", "O6": "2 Np at 2.03 and 2.29 Å (176° apart) and 3 Tl at 3.12 Å"}, "shortest_distances_of_other_pairs_Å": {"Tl–Np": 3.53, "Tl–Tl": 3.58}}, "notes_on_the_results": {"notes": ["The crystal's relaxation began in space group I4/mmm with 12 atoms in the primitive cell, and didn't keep that symmetry.", "Through its 7 O, Tl1 shares faces with 1 Tl and 2 Np, edges with 3 Tl and 1 Np, and corners with 8 Tl and 2 Np. Through its 12 O, Tl2 shares faces with 5 Tl and 8 Np, and corners with 9 Tl. Through its 4 O, Tl3 shares edges with 2 Tl and 2 Np, and corners with 5 Tl (Tl–O–Tl 89 to 171°) and 1 Np. Through its 6 O, Np1 shares faces with 5 Tl, edges with 2 Tl, and corners with 1 Tl and 5 Np (Np–O–Np 172 to 178°). Through its 6 O, Np2 shares faces with 5 Tl, an edge with 1 Tl, and corners with 2 Tl and 5 Np (Np–O–Np 172 to 178°).", "No energy above the hull was calculated in this method.", "Its gap is called direct or indirect in the zone of the magnetic cell, which is twice as large as the crystal's primitive cell and folds its bands. r²SCAN puts the filled 5f levels of neptunium too high and the empty ones too low, so the real gap may be much wider than r²SCAN's, as it was by 1.5 to 2 eV in our tests of three dioxides. The calculation leaves out spin–orbit coupling, which may narrow its gap. In our tests on 202 insulators with thallium, it took 0.15 eV off the gap in the median, and up to 1.0.", "The crystal's relaxation moved far from the starting structure.", "The f electrons can settle in several states here, and a plain start needn't reach the lowest. So after a first relaxation and search of the magnetic orders, the DFT code searched for it, on coarse settings and with no symmetry imposed. The r²SCAN structure and order were then found again, starting from that search's orbitals. A lower state may still exist, as in a larger cell. Each search of the orbitals was also tried with a negligible U, of 10⁻⁶ eV, which can change where it ends. The crystal isn't compared with competing phases, since their orbitals weren't searched in that way. The ground state wasn't run with spin–orbit coupling, since such a run can't be started from chosen orbitals here."]}, "run_times": {"relaxation_and_ground_state": ["The learned potential PET-OMat, first guess at the structure, which DFT may not use (12 atoms): 14 s on 4 vCPUs (AMD EPYC).", "r²SCAN single point, 54 runs: from 15 s (12 atoms, 100 k-points, light settings) to 78 min (48 atoms, 24 k-points, spin-polarised) on 4 vCPUs (Intel Xeon), summing to 11 h.", "r²SCAN single point, 21 runs (spin-polarised): from 18 s (12 atoms, 49 k-points) to 14 min (24 atoms, 24 k-points) on 16 vCPUs, summing to 50 min.", "r²SCAN relaxation, 14 runs (spin-polarised): from 54 s (12 atoms, 512 k-points, 2 steps) to 47 min (24 atoms, 96 k-points, 2 steps) on 16 vCPUs (Intel Xeon), summing to 2.5 h.", "r²SCAN search for the lowest filling of the orbitals, 6 runs (9 k-points, spin-polarised, light settings): from 2.0 min (24 atoms) to 18 min (48 atoms) on 4 vCPUs (Intel Xeon), summing to 41 min.", "r²SCAN relaxation, unconverged (24 atoms, 50 k-points, spin-polarised, 30 steps): 69 min on 16 vCPUs (Intel Xeon).", "r²SCAN relaxation, with its SCF unconverged, 2 runs (24 atoms, spin-polarised): 5.8 min (50 k-points) and 18 min (96 k-points) on 16 vCPUs (Intel Xeon).", "r²SCAN single point with band energies, 2 runs (48 atoms, 48 k-points, spin-polarised): 25 min (bands at 44 k-points) and 43 min (bands at 63 k-points) on 16 vCPUs (Intel Xeon).", "Together these used 142 vCPU-hours."]}}